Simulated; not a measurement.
{"formula": "WRuAl", "space_group": "Cmcm", "property": "Bader charges", "method": {"name": "r²SCAN, with Bader's analysis of the density", "program": "our DFT code", "known_error": "In our tests on over 100 crystals, our DFT code's and VASP's mean charges of an element differed by 0.01 e in the median, and by about 0.3 e at most, in perchlorates, where our DFT code's match a calculation with all the electrons."}, "notes": ["A Bader charge is not an oxidation state: in a salt it's usually smaller, and in an alloy it also counts how the atoms share the space.", "Our own script averages the atoms' charges, and gives any maximum of the density on a bond between two like atoms of a non-metal or metalloid to those atoms.", "Electrons between the atoms, as in an electride, count as an atom's unless the density has a maximum there.", "The values leave out spin–orbit coupling."], "values": {"mean_charges_e": {"W": -0.08, "Ru": -1.86, "Al": 1.94}, "mean_basin_volumes_Å3": {"W": 16.2, "Ru": 21.1, "Al": 5.6}}, "structure": {"cell": {"a": 3.062, "b": 13.207, "c": 4.245}, "sites": [["W", "4c", 0, 0.2454, 0.25], ["Ru", "4c", 0, 0.5838, 0.25], ["Al", "4c", 0, 0.9217, 0.25]], "relaxed_in": "r²SCAN", "starting_structure": "a calculated one from the Alexandria database"}, "ground_state": {"method": "r²SCAN", "program": "our DFT code", "energy_above_hull_meV_per_atom": 77, "magnetic_order": "none"}, "run_times": {"this_property": ["Our DFT code, r²SCAN single point with Bader charges (6 atoms, 1,080 k-points): 34 s on 4 vCPUs (AMD EPYC)."]}}